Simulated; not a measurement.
{"material": "Zr₃Cu₄Si₂ on β-Ga₂O₃(001)", "family": "contacts to zinc oxide and gallium oxide", "design": {"semiconductor": "beta-Ga2O3", "face": "(001)", "contact": "Zr3Cu4Si2"}, "name": "Zr₃Cu₄Si₂ on β-Ga₂O₃(001)", "semiconductor": "beta-Ga2O3", "semiconductor_face": "(001)", "contact": "Zr3Cu4Si2", "contact_structure": "relaxed from COD 1539121", "contact_space_group": "P-62m", "spin": "none, so any magnetic order is left out", "terminating_element": null, "segregated_element": null, "method": "Periodic cells of alternating semiconductor and contact, each with two interfaces and its own orientation of the contact, which takes the strain. The learned potential PET-MAD chose each cell's endings and arrangement. The DFT code then relaxed all but the semiconductor's middle in r²SCAN (PAW, 480 eV). A barrier joins r²SCAN's Fermi level to the bulk's HSE06 band edges through the electrostatic potential in that middle. It and the interface energy are means of the cell's two interfaces. The interface energy is against the bulk semiconductor and the strained contact, whose strain energy is the learned potential's, at the chemical potentials given, which are in the middle of any range that is left free, and against the pure element for any added atoms. That with no reservoir has each cell at the potentials that favour it least, of those that the two crystals allow. A relaxation has settled once its forces are under 0.12 eV/Å and the next step promises under 0.03 eV, or once they are under 0.35 eV/Å and two steps have gained under 0.03 eV.", "check_against_measurements": {"summary": "This method failed its comparison with measurements on such contacts. Against published electron barriers of 28 contacts on ZnO and β-Ga₂O₃, it was 0.57 eV off (root mean square), and 0.28 eV too low on average. The difference between two contacts was 0.75 eV off, which is worse than the 0.25 eV of predicting none, as it makes barriers vary with the metal far more than measured ones do. Compounds and interface energies are unchecked. That comparison came before the search was made to favour stoichiometric faces, and a rerun of most of its cases was still worse than predicting none. The calculated gaps of ZnO and β-Ga₂O₃ are only 2.50 and 4.19 eV, against a measured 3.35 (as quoted in Allen's thesis, University of Canterbury, 2008) and 4.88 (as quoted by Mock et al., Physical Review B 96, 245205, 2017), so hole barriers are probably too low. So these values are this method's, and aren't known to be a real contact's.", "properties": {}}, "notes": ["every interface is clean and at 0 K; the search lets the outer 3 to 4 Å of each crystal mix, which for a reactive metal can take up most or all of the contact, as that may be only 11 Å thick", "the search is short and can miss the lowest arrangement, and the barriers have no image lowering or band bending", "the k-mesh is shifted to leave out the zone's centre, so states at a band's very edge aren't sampled; a negative barrier means that the Fermi level lies in the band, and its size is rough", "in choosing the cells, any more or less O than a stoichiometric face has was priced at whichever end of the semiconductor's range of chemical potentials favours it least"], "caution": "Some of these results are doubtful; see the notes after them.", "electron_barrier_eV": -0.02, "hole_barrier_eV": 4.21, "hse06_band_gap_eV": 4.19, "interface_energy_J_per_m2": -1.93, "interface_energy_with_no_reservoir_J_per_m2": 0.78, "values_are": "means over the cells", "cells_without_a_result": 0, "barrier_standard_error_eV": 0.19, "barrier_standard_error_is": "from the 0.27 eV by which such a contact's cells usually scatter", "chemical_potentials_against_the_elements_eV": {"Ga": -2.61, "O": -1.74, "Zr": -0.57, "Cu": -0.42, "Si": -0.85}, "cells": [{"contact_face": "(10-10)", "contact_strains_percent": [2.4, -4.0], "area_angstrom2": 74.5, "formula": "Cu24Ga64O107Si12Zr25", "electron_barrier_eV": -0.1, "hole_barrier_eV": 4.28, "interface_energy_J_per_m2": -1.96, "rough_electron_barriers_at_the_semiconductors_upper_and_lower_faces_from_the_field_in_its_middle_eV": [-0.19, 0.0], "k_mesh": [4, 2, 1], "largest_force_eV_per_angstrom": 0.071, "relaxation_settled": true, "thickest_mixed_layer_angstrom": 0.8, "contact_atoms": 61, "contact_atoms_over_3.6_angstrom_from_the_semiconductors": 34, "structure_from_the_learned_potential": {"lattice_angstrom": [[-6.077, 0.0, 0.0], [0.0, -12.256, 0.0], [-0.036, -3.543, 37.517]], "species": ["Cu", "Cu", "Cu", "Zr", "Cu", "Zr", "Zr", "Cu", "Cu", "Cu", "Cu", "Cu", "Si", "Si", "Si", "Zr", "Zr", "Zr", "O", "Zr", "Zr", "Zr", "O", "O", "Zr", "O", "O", "O", "O", "O", "O", "Ga", "Ga", "O", "Ga", "O", "Ga", "O", "O", "Ga", "Ga", "Ga", "Ga", "O", "O", "O", "O", "O", "O", "O", "O", "Ga", "Ga", "Ga", "Ga", "O", "O", "O", "O", "Ga", "Ga", "Ga", "Ga", "O", "O", "O", "O", "O", "O", "O", "O", "Ga", "Ga", "Ga", "Ga", "O", "O", "O", "O", "Ga", "Ga", "Ga", "Ga", "O", "O", "O", "O", "O", "O", "O", "O", "Ga", "Ga", "Ga", "Ga", "O", "O", "O", "O", "Ga", "Ga", "Ga", "Ga", "O", "O", "O", "O", "O", "O", "O", "O", "Ga", "Ga", "Ga", "Ga", "O", "O", "O", "O", "Ga", "Ga", "Ga", "Ga", "O", "O", "O", "O", "O", "O", "O", "O", "Ga", "Ga", "Ga", "Ga", "O", "O", "O", "O", "Ga", "Ga", "Ga", "Ga", "O", "O", "O", "O", "O", "O", "O", "O", "Ga", "Ga", "Ga", "Ga", "O", "O", "O", "O", "Ga", "Ga", "Ga", "Ga", "O", "O", "O", "O", "O", "O", "O", "O", "Ga", "Ga", "Ga", "Ga", "Ga", "O", "O", "O", "Ga", "O", "Ga", "Ga", "O", "O", "O", "O", "O", "O", "O", "O", "Zr", "Zr", "Zr", "Zr", "Zr", "O", "O", "Zr", "Si", "Si", "Si", "Cu", "Cu", "Cu", "Cu", "Cu", "Zr", "Cu", "Cu", "Zr", "Zr", "Cu", "Cu", "Cu", "Cu", "Cu", "Si", "Si", "Si", "Zr", "Zr", "Zr", "Zr", "Zr", "Zr", "Si", "Si", "Si", "Cu", "Cu", "Cu"], "cartesian_positions_angstrom": [[-1.602, -11.756, -16.44], [-1.787, -7.741, -16.115], [-0.261, -9.783, -16.176], [-3.966, -5.746, -16.14], [-1.857, -3.544, -15.994], [-3.89, -1.563, -16.122], [-3.718, -9.911, -16.152], [-0.69, -5.606, -15.532], [-0.788, -1.347, -15.146], [-5.606, -7.684, -15.172], [-5.608, -3.41, -15.203], [0.657, -11.628, -14.843], [-3.47, -7.967, -14.386], [-2.677, 0.241, -14.443], [-3.609, -3.868, -14.223], [-1.109, -9.228, -13.691], [-1.305, -3.134, -13.179], [-2.436, -6.075, -12.931], [-0.644, -5.024, -12.829], [-4.36, -1.28, -12.923], [-3.861, -10.345, -12.525], [-5.456, -6.674, -12.448], [-1.345, -7.692, -12.083], [-1.723, -10.286, -12.074], [-1.324, -0.09, -12.025], [-0.007, -1.998, -11.777], [-5.196, -8.742, -12.022], [-5.425, -11.73, -12.542], [-2.646, -1.955, -11.798], [-3.672, -6.206, -11.325], [0.003, -6.144, -10.525], [-1.708, -8.739, -10.471], [0.032, -2.794, -10.075], [-4.512, -3.802, -10.123], [-2.976, -2.811, -10.134], [-1.487, -3.893, -10.127], [-4.922, -8.74, -10.091], [-0.317, -9.708, -9.722], [-3.358, -9.588, -10.402], [-4.546, -5.659, -9.528], [-3.078, -11.916, -9.657], [-0.224, -11.708, -9.513], [-1.393, -5.666, -9.338], [-1.756, -7.506, -9.006], [-0.023, -1.576, -8.738], [-4.607, -7.508, -8.769], [-3.07, -1.525, -8.835], [-3.047, -5.419, -8.283], [-4.604, -11.63, -8.282], [-6.069, -5.482, -8.04], [-1.591, -11.668, -8.082], [-3.029, -7.474, -7.482], [-4.595, -1.285, -7.435], [-6.015, -7.398, -7.315], [-1.542, -1.279, -7.385], [-4.571, -3.21, -7.173], [-1.554, -3.212, -7.184], [-6.056, -9.308, -7.102], [-3.049, -9.373, -7.265], [-4.554, -10.363, -6.845], [-3.066, -4.185, -6.806], [-0.021, -4.12, -6.746], [-1.518, -10.292, -6.805], [-4.481, -7.018, -6.266], [-3.081, -0.93, -6.287], [-1.528, -7.079, -6.318], [-0.011, -0.911, -6.268], [-4.552, -10.777, -5.072], [-3.038, -4.662, -5.059], [-1.524, -10.76, -5.051], [-0.006, -4.664, -5.03], [-4.557, -7.505, -4.484], [-3.038, -1.377, -4.484], [-1.519, -7.505, -4.484], [0.0, -1.377, -4.484], [-4.557, -2.371, -4.196], [-3.038, -8.498, -4.196], [-1.519, -2.371, -4.196], [0.0, -8.498, -4.196], [-4.557, -4.28, -3.866], [-3.038, -10.408, -3.866], [-1.519, -4.28, -3.866], [0.0, -10.408, -3.866], [-4.557, -6.171, -3.178], [-3.038, -0.043, -3.178], [-1.519, -6.171, -3.178], [0.0, -0.043, -3.178], [-4.557, -10.242, -2.462], [-3.038, -4.115, -2.462], [-1.519, -10.242, -2.462], [0.0, -4.115, -2.462], [-4.557, -12.133, -1.775], [-3.038, -6.005, -1.775], [-1.519, -12.133, -1.775], [0.0, -6.005, -1.775], [-4.557, -1.787, -1.445], [-3.038, -7.915, -1.445], [-1.519, -1.787, -1.445], [0.0, -7.915, -1.445], [-4.557, -8.908, -1.156], [-3.038, -2.78, -1.156], [-1.519, -8.908, -1.156], [0.0, -2.78, -1.156], [-4.557, -5.652, -0.616], [-3.038, -11.78, -0.616], [-1.519, -5.652, -0.616], [0.0, -11.78, -0.616], [-4.557, -9.376, 0.616], [-3.038, -3.248, 0.616], [-1.519, -9.376, 0.616], [0.0, -3.248, 0.616], [-4.557, -6.119, 1.156], [-3.038, -12.247, 1.156], [-1.519, -6.119, 1.156], [0.0, -12.247, 1.156], [-4.557, -0.985, 1.445], [-3.038, -7.113, 1.445], [-1.519, -0.985, 1.445], [0.0, -7.113, 1.445], [-4.557, -2.894, 1.775], [-3.038, -9.022, 1.775], [-1.519, -2.894, 1.775], [0.0, -9.022, 1.775], [-4.557, -4.785, 2.462], [-3.038, -10.913, 2.462], [-1.519, -4.785, 2.462], [0.0, -10.913, 2.462], [-4.557, -8.857, 3.178], [-3.038, -2.729, 3.178], [-1.519, -8.857, 3.178], [0.0, -2.729, 3.178], [-4.557, -10.747, 3.866], [-3.038, -4.619, 3.866], [-1.519, -10.747, 3.866], [0.0, -4.619, 3.866], [-4.557, -0.401, 4.196], [-3.038, -6.529, 4.196], [-1.519, -0.401, 4.196], [0.0, -6.529, 4.196], [-4.557, -7.522, 4.484], [-3.038, -1.394, 4.484], [-1.519, -7.522, 4.484], [0.0, -1.394, 4.484], [-4.558, -4.246, 5.065], [-3.039, -10.402, 5.064], [-1.519, -4.235, 5.061], [0.001, -10.4, 5.063], [-4.56, -7.998, 6.266], [-3.03, -1.83, 6.308], [-1.519, -8.008, 6.251], [-0.008, -1.833, 6.303], [-3.041, -10.887, 6.802], [-6.069, -10.885, 6.8], [-1.518, -4.665, 6.82], [-4.557, -4.676, 6.83], [-3.031, -5.678, 7.165], [-0.006, -5.676, 7.179], [-4.556, -11.852, 7.236], [-1.516, -11.824, 7.266], [-3.042, -7.598, 7.345], [-6.075, -7.597, 7.347], [-4.559, -1.528, 7.441], [-1.516, -1.503, 7.458], [-3.044, -9.531, 8.133], [-6.069, -9.532, 8.137], [-4.557, -3.369, 8.199], [-1.513, -3.376, 8.229], [-1.524, -7.496, 8.715], [-4.557, -7.42, 8.792], [-0.016, -1.325, 8.921], [-3.018, -1.32, 8.936], [-1.52, -9.337, 9.396], [-4.561, -9.272, 9.443], [-3.009, -3.196, 9.633], [-0.011, -3.198, 9.651], [-1.518, -6.165, 9.93], [-3.016, -5.102, 9.922], [-4.554, -11.117, 9.994], [-0.012, -5.115, 9.965], [-6.05, -12.153, 10.101], [-1.518, -11.144, 10.11], [-3.061, -12.159, 10.129], [-4.545, -6.108, 10.111], [-3.091, -8.872, 10.756], [-6.086, -8.809, 10.744], [-4.538, -2.998, 10.836], [-1.525, -3.057, 11.015], [-1.585, -6.739, 11.666], [-5.906, -0.777, 11.712], [-3.117, -0.699, 11.793], [-4.47, -6.66, 11.852], [-1.579, -8.802, 12.358], [-4.637, -8.698, 12.473], [-1.536, -4.935, 12.646], [-4.489, -2.063, 12.613], [-1.451, -1.466, 12.654], [-6.095, -10.285, 12.772], [-3.136, -9.882, 13.196], [-4.597, -5.436, 13.52], [-0.174, -11.227, 14.169], [-0.298, -7.31, 14.232], [-0.191, -3.266, 14.211], [-2.638, -3.249, 14.486], [-2.476, -11.331, 14.627], [-2.593, -7.136, 14.691], [-3.515, -1.13, 15.419], [-3.697, -9.277, 15.285], [-0.822, -1.087, 15.807], [-3.369, -5.172, 15.849], [-4.767, -7.214, 15.952], [-0.78, -5.243, 15.978], [-0.964, -9.233, 16.015], [-4.771, -11.342, 15.923], [-4.75, -3.17, 15.954], [-2.566, -11.321, 17.189], [-2.541, -3.132, 17.162], [-2.54, -7.198, 17.31], [-0.235, -11.283, 17.685], [-0.247, -3.155, 17.712], [-0.229, -7.27, 17.77], [-4.469, -1.093, 18.026], [-4.47, -5.218, 18.165], [-4.378, -9.282, 17.962], [-1.47, -1.058, 19.024], [-1.358, -5.233, 19.329], [-1.374, -9.291, 19.338], [-3.284, -11.302, 19.54], [-3.256, -3.147, 19.44], [-3.256, -7.258, 19.608], [-5.589, -11.353, 19.927], [-5.54, -3.138, 20.0], [-5.573, -7.331, 19.972]]}, "structure_relaxed_in_r2scan": {"lattice_angstrom": [[-6.077, 0.0, 0.0], [0.0, -12.256, 0.0], [0.074, -3.679, 37.628]], "species": ["Cu", "Cu", "Cu", "Zr", "Cu", "Zr", "Zr", "Cu", "Cu", "Cu", "Cu", "Cu", "Si", "Si", "Si", "Zr", "Zr", "Zr", "O", "Zr", "Zr", "Zr", "O", "O", "Zr", "O", "O", "O", "O", "O", "O", "Ga", "Ga", "O", "Ga", "O", "Ga", "O", "O", "Ga", "Ga", "Ga", "Ga", "O", "O", "O", "O", "O", "O", "O", "O", "Ga", "Ga", "Ga", "Ga", "O", "O", "O", "O", "Ga", "Ga", "Ga", "Ga", "O", "O", "O", "O", "O", "O", "O", "O", "Ga", "Ga", "Ga", "Ga", "O", "O", "O", "O", "Ga", "Ga", "Ga", "Ga", "O", "O", "O", "O", "O", "O", "O", "O", "Ga", "Ga", "Ga", "Ga", "O", "O", "O", "O", "Ga", "Ga", "Ga", "Ga", "O", "O", "O", "O", "O", "O", "O", "O", "Ga", "Ga", "Ga", "Ga", "O", "O", "O", "O", "Ga", "Ga", "Ga", "Ga", "O", "O", "O", "O", "O", "O", "O", "O", "Ga", "Ga", "Ga", "Ga", "O", "O", "O", "O", "Ga", "Ga", "Ga", "Ga", "O", "O", "O", "O", "O", "O", "O", "O", "Ga", "Ga", "Ga", "Ga", "O", "O", "O", "O", "Ga", "Ga", "Ga", "Ga", "O", "O", "O", "O", "O", "O", "O", "O", "Ga", "Ga", "Ga", "Ga", "Ga", "O", "O", "O", "Ga", "O", "Ga", "Ga", "O", "O", "O", "O", "O", "O", "O", "O", "Zr", "Zr", "Zr", "Zr", "Zr", "O", "O", "Zr", "Si", "Si", "Si", "Cu", "Cu", "Cu", "Cu", "Cu", "Zr", "Cu", "Cu", "Zr", "Zr", "Cu", "Cu", "Cu", "Cu", "Cu", "Si", "Si", "Si", "Zr", "Zr", "Zr", "Zr", "Zr", "Zr", "Si", "Si", "Si", "Cu", "Cu", "Cu"], "cartesian_positions_angstrom": [[-1.637, -11.814, -16.461], [-1.826, -7.818, -16.254], [-0.341, -9.834, -16.182], [-3.985, -5.813, -16.206], [-1.889, -3.653, -16.046], [-4.015, -1.679, -16.193], [-3.797, -9.899, -16.227], [-0.668, -5.724, -15.762], [-0.918, -1.454, -15.146], [-5.673, -7.783, -15.114], [-5.682, -3.533, -15.154], [0.638, -11.749, -15.054], [-3.521, -7.905, -14.478], [-2.781, 0.15, -14.542], [-3.634, -3.936, -14.28], [-1.368, -9.17, -13.768], [-1.426, -3.128, -13.139], [-2.374, -6.104, -12.987], [-0.617, -5.002, -12.849], [-4.533, -1.337, -13.004], [-4.104, -10.32, -12.865], [-5.413, -6.712, -12.407], [-1.228, -7.784, -12.05], [-2.06, -10.232, -12.104], [-1.504, -0.036, -12.085], [-0.102, -2.009, -11.752], [-4.798, -8.677, -11.773], [-5.596, -11.752, -12.69], [-2.78, -1.926, -11.815], [-3.56, -6.143, -11.311], [0.037, -6.085, -10.525], [-1.64, -8.806, -10.434], [0.008, -2.802, -10.076], [-4.517, -3.773, -10.055], [-3.003, -2.749, -10.119], [-1.525, -3.865, -10.085], [-4.712, -8.899, -9.948], [-0.211, -9.76, -9.758], [-3.115, -9.72, -9.752], [-4.47, -5.661, -9.6], [-3.081, -11.726, -9.642], [-0.21, -11.742, -9.549], [-1.355, -5.651, -9.346], [-1.625, -7.51, -8.92], [-0.024, -1.591, -8.715], [-4.558, -7.496, -8.758], [-3.052, -1.548, -8.75], [-3.022, -5.435, -8.261], [-4.611, -11.636, -8.203], [-6.058, -5.466, -8.022], [-1.568, -11.653, -8.065], [-3.017, -7.451, -7.465], [-4.578, -1.277, -7.444], [-6.033, -7.375, -7.366], [-1.549, -1.273, -7.402], [-4.56, -3.202, -7.085], [-1.544, -3.209, -7.095], [-6.052, -9.288, -7.069], [-3.047, -9.32, -7.046], [-4.555, -10.353, -6.818], [-3.057, -4.192, -6.81], [-0.01, -4.13, -6.739], [-1.507, -10.29, -6.806], [-4.506, -6.999, -6.248], [-3.072, -0.904, -6.251], [-1.52, -7.043, -6.282], [-0.01, -0.913, -6.25], [-4.56, -10.77, -5.027], [-3.037, -4.648, -5.032], [-1.514, -10.75, -5.022], [-0.003, -4.65, -4.997], [-4.557, -7.505, -4.484], [-3.038, -1.377, -4.484], [-1.519, -7.505, -4.484], [0.0, -1.377, -4.484], [-4.557, -2.371, -4.196], [-3.038, -8.498, -4.196], [-1.519, -2.371, -4.196], [0.0, -8.498, -4.196], [-4.557, -4.28, -3.866], [-3.038, -10.408, -3.866], [-1.519, -4.28, -3.866], [0.0, -10.408, -3.866], [-4.557, -6.171, -3.178], [-3.038, -0.043, -3.178], [-1.519, -6.171, -3.178], [0.0, -0.043, -3.178], [-4.557, -10.242, -2.462], [-3.038, -4.115, -2.462], [-1.519, -10.242, -2.462], [0.0, -4.115, -2.462], [-4.557, -12.133, -1.775], [-3.038, -6.005, -1.775], [-1.519, -12.133, -1.775], [0.0, -6.005, -1.775], [-4.557, -1.787, -1.445], [-3.038, -7.915, -1.445], [-1.519, -1.787, -1.445], [0.0, -7.915, -1.445], [-4.557, -8.908, -1.156], [-3.038, -2.78, -1.156], [-1.519, -8.908, -1.156], [0.0, -2.78, -1.156], [-4.557, -5.652, -0.616], [-3.038, -11.78, -0.616], [-1.519, -5.652, -0.616], [0.0, -11.78, -0.616], [-4.557, -9.376, 0.616], [-3.038, -3.248, 0.616], [-1.519, -9.376, 0.616], [0.0, -3.248, 0.616], [-4.557, -6.119, 1.156], [-3.038, -12.247, 1.156], [-1.519, -6.119, 1.156], [0.0, -12.247, 1.156], [-4.557, -0.985, 1.445], [-3.038, -7.113, 1.445], [-1.519, -0.985, 1.445], [0.0, -7.113, 1.445], [-4.557, -2.894, 1.775], [-3.038, -9.022, 1.775], [-1.519, -2.894, 1.775], [0.0, -9.022, 1.775], [-4.557, -4.785, 2.462], [-3.038, -10.913, 2.462], [-1.519, -4.785, 2.462], [0.0, -10.913, 2.462], [-4.557, -8.857, 3.178], [-3.038, -2.729, 3.178], [-1.519, -8.857, 3.178], [0.0, -2.729, 3.178], [-4.557, -10.747, 3.866], [-3.038, -4.619, 3.866], [-1.519, -10.747, 3.866], [0.0, -4.619, 3.866], [-4.557, -0.401, 4.196], [-3.038, -6.529, 4.196], [-1.519, -0.401, 4.196], [0.0, -6.529, 4.196], [-4.557, -7.522, 4.484], [-3.038, -1.394, 4.484], [-1.519, -7.522, 4.484], [0.0, -1.394, 4.484], [-4.558, -4.261, 5.032], [-3.038, -10.4, 5.03], [-1.519, -4.258, 5.026], [-0.001, -10.4, 5.029], [-4.559, -7.998, 6.248], [-3.039, -1.833, 6.272], [-1.52, -8.003, 6.238], [-0.0, -1.835, 6.27], [-3.039, -10.862, 6.801], [-6.079, -10.862, 6.799], [-1.521, -4.67, 6.816], [-4.559, -4.68, 6.825], [-3.037, -5.692, 7.087], [-0.004, -5.693, 7.094], [-4.56, -11.835, 7.121], [-1.52, -11.833, 7.149], [-3.041, -7.606, 7.377], [-6.077, -7.608, 7.377], [-4.56, -1.498, 7.449], [-1.52, -1.508, 7.455], [-3.039, -9.515, 8.108], [-6.08, -9.514, 8.105], [-4.56, -3.365, 8.154], [-1.52, -3.364, 8.14], [-1.525, -7.472, 8.725], [-4.552, -7.44, 8.778], [0.001, -1.303, 8.849], [-3.05, -1.298, 8.857], [-1.522, -9.324, 9.459], [-4.563, -9.317, 9.465], [-3.063, -3.186, 9.614], [0.014, -3.179, 9.635], [-1.516, -6.129, 9.985], [-3.027, -5.102, 9.863], [-4.569, -11.188, 9.906], [-0.006, -5.104, 9.878], [-6.068, -12.198, 10.151], [-1.528, -11.192, 10.0], [-3.068, -12.2, 10.157], [-4.553, -6.096, 10.086], [-3.066, -8.987, 10.732], [-6.064, -8.897, 10.7], [-4.552, -2.941, 10.82], [-1.536, -2.885, 10.741], [-1.587, -6.919, 11.612], [-6.011, -0.805, 11.752], [-3.13, -0.703, 11.817], [-4.509, -6.689, 11.8], [-1.545, -8.95, 12.461], [-4.611, -8.755, 12.475], [-1.676, -5.59, 13.139], [-4.583, -2.027, 12.782], [-1.554, -1.801, 12.509], [-6.016, -10.402, 12.73], [-3.175, -9.97, 13.206], [-4.687, -5.552, 13.516], [-0.123, -11.228, 14.207], [-0.221, -7.566, 14.392], [-0.257, -3.491, 14.175], [-2.648, -3.379, 14.441], [-2.424, -11.503, 14.626], [-2.608, -7.409, 14.777], [-3.488, -1.3, 15.396], [-3.797, -9.494, 15.259], [-0.796, -1.275, 15.803], [-3.355, -5.333, 15.808], [-4.706, -7.388, 16.077], [-0.744, -5.428, 16.13], [-1.012, -9.44, 16.125], [-4.735, -11.561, 15.933], [-4.755, -3.344, 15.912], [-2.523, -11.541, 17.217], [-2.498, -3.331, 17.219], [-2.49, -7.335, 17.401], [-0.169, -11.514, 17.716], [-0.183, -3.308, 17.737], [-0.169, -7.445, 17.868], [-4.384, -1.293, 18.039], [-4.375, -5.375, 18.206], [-4.322, -9.476, 18.015], [-1.395, -1.247, 19.109], [-1.274, -5.401, 19.424], [-1.348, -9.501, 19.293], [-3.246, -11.498, 19.544], [-3.196, -3.312, 19.534], [-3.209, -7.451, 19.67], [-5.537, -11.551, 20.001], [-5.485, -3.296, 20.009], [-5.536, -7.52, 20.077]]}}, {"contact_face": "(10-10)", "contact_strains_percent": [3.9, -5.4], "area_angstrom2": 74.5, "formula": "Cu24Ga64O106Si13Zr24", "electron_barrier_eV": 0.05, "hole_barrier_eV": 4.13, "interface_energy_J_per_m2": -1.91, "rough_electron_barriers_at_the_semiconductors_upper_and_lower_faces_from_the_field_in_its_middle_eV": [-0.09, 0.2], "k_mesh": [4, 4, 1], "largest_force_eV_per_angstrom": 0.111, "relaxation_settled": true, "thickest_mixed_layer_angstrom": 0.8, "contact_atoms": 61, "contact_atoms_over_3.6_angstrom_from_the_semiconductors": 32, "structure_from_the_learned_potential": {"lattice_angstrom": [[4.557, 6.128, 0.0], [-7.596, 6.128, 0.0], [0.781, 0.483, 37.387]], "species": ["Zr", "Cu", "Cu", "Cu", "Cu", "Zr", "Cu", "Cu", "Zr", "Cu", "Cu", "Cu", "Si", "Si", "Si", "Zr", "Zr", "Zr", "O", "O", "Si", "Zr", "Zr", "Zr", "O", "O", "O", "O", "O", "O", "O", "Ga", "Ga", "Ga", "Ga", "O", "O", "O", "O", "Ga", "Ga", "Ga", "Ga", "O", "O", "O", "O", "O", "O", "O", "O", "Ga", "Ga", "Ga", "Ga", "O", "O", "O", "O", "Ga", "Ga", "Ga", "Ga", "O", "O", "O", "O", "O", "O", "O", "O", "Ga", "Ga", "Ga", "Ga", "O", "O", "O", "O", "Ga", "Ga", "Ga", "Ga", "O", "O", "O", "O", "O", "O", "O", "O", "Ga", "Ga", "Ga", "Ga", "O", "O", "O", "O", "Ga", "Ga", "Ga", "Ga", "O", "O", "O", "O", "O", "O", "O", "O", "Ga", "Ga", "Ga", "Ga", "O", "O", "O", "O", "Ga", "Ga", "Ga", "Ga", "O", "O", "O", "O", "O", "O", "O", "O", "Ga", "Ga", "Ga", "Ga", "O", "O", "O", "O", "Ga", "Ga", "Ga", "Ga", "O", "O", "O", "O", "O", "O", "O", "O", "Ga", "Ga", "Ga", "Ga", "O", "O", "O", "O", "Ga", "Ga", "Ga", "Ga", "O", "O", "O", "O", "O", "O", "O", "O", "Ga", "Ga", "Ga", "Ga", "O", "O", "O", "O", "Ga", "Ga", "Ga", "Ga", "O", "O", "O", "O", "O", "O", "O", "O", "Zr", "Zr", "O", "Zr", "Zr", "Zr", "Zr", "Si", "Si", "Si", "Cu", "Cu", "Cu", "Cu", "Cu", "Cu", "Zr", "Cu", "Cu", "Zr", "Zr", "Cu", "Cu", "Cu", "Cu", "Si", "Si", "Si", "Zr", "Zr", "Zr", "Zr", "Zr", "Zr", "Si", "Si", "Si", "Cu", "Cu", "Cu"], "cartesian_positions_angstrom": [[-3.114, 11.652, -16.143], [-1.242, 9.46, -16.126], [2.423, 3.307, -16.129], [-3.244, 7.943, -16.123], [-1.751, 3.271, -16.081], [0.428, 5.313, -16.015], [0.706, 7.956, -15.966], [0.234, 1.978, -15.99], [-3.502, 5.341, -15.962], [-5.35, 7.125, -15.019], [-1.354, 6.931, -14.73], [2.663, 7.265, -14.61], [-5.793, 4.97, -14.396], [2.571, 4.931, -14.38], [-1.546, 4.59, -14.053], [-3.057, 9.035, -13.66], [0.356, 9.186, -13.551], [0.971, 2.929, -13.548], [-1.301, 8.113, -13.05], [-4.79, 8.058, -12.972], [-1.631, 2.573, -12.691], [0.677, 5.94, -12.621], [4.242, 5.921, -12.456], [-4.536, 6.089, -12.221], [-3.138, 10.097, -11.838], [1.13, 4.074, -11.797], [-4.385, 4.064, -11.718], [-6.238, 6.301, -11.11], [3.044, 6.249, -10.797], [0.025, 6.358, -10.771], [-3.197, 6.387, -10.729], [-1.574, 3.259, -10.358], [-3.074, 9.461, -10.12], [1.436, 3.373, -10.11], [-0.013, 9.445, -10.048], [-4.636, 8.494, -9.944], [-1.555, 8.464, -9.915], [-0.024, 2.325, -9.808], [1.487, 8.464, -9.714], [-1.534, 6.545, -9.621], [1.509, 6.59, -9.478], [-0.052, 0.478, -9.448], [-4.495, 6.685, -9.284], [-1.559, 4.678, -9.026], [-3.019, 10.85, -8.885], [1.52, 4.718, -8.853], [-4.604, 4.74, -8.838], [-6.082, 6.778, -8.167], [-0.035, 6.72, -8.139], [3.031, 6.736, -8.109], [-3.001, 6.758, -8.094], [-0.013, 4.858, -7.439], [-3.034, 4.826, -7.424], [-1.51, 10.965, -7.4], [3.03, 4.853, -7.394], [-4.545, 9.05, -7.2], [-1.504, 9.059, -7.165], [-0.009, 2.952, -7.152], [-3.058, 2.939, -7.105], [-0.004, 8.043, -6.8], [-1.528, 1.972, -6.794], [1.511, 1.989, -6.789], [-3.018, 8.099, -6.768], [-3.032, 11.322, -6.288], [-4.555, 5.229, -6.28], [1.512, 5.189, -6.282], [-1.524, 5.181, -6.304], [-0.007, 7.589, -5.044], [-1.516, 1.472, -5.05], [-3.038, 7.606, -5.036], [-6.074, 7.609, -5.055], [-3.038, 10.878, -4.484], [-4.557, 4.751, -4.484], [1.519, 4.751, -4.484], [-1.519, 4.751, -4.484], [0.0, 3.757, -4.196], [-4.557, 9.885, -4.196], [-3.038, 3.757, -4.196], [-1.519, 9.885, -4.196], [0.0, 1.848, -3.866], [-4.557, 7.976, -3.866], [1.519, 7.976, -3.866], [-1.519, 7.976, -3.866], [-3.038, 12.213, -3.178], [-4.557, 6.085, -3.178], [1.519, 6.085, -3.178], [-1.519, 6.085, -3.178], [0.0, 8.141, -2.462], [-1.519, 2.013, -2.462], [-3.038, 8.141, -2.462], [-6.076, 8.141, -2.462], [0.0, 6.251, -1.775], [3.038, 6.251, -1.775], [-3.038, 6.251, -1.775], [-6.076, 6.251, -1.775], [0.0, 4.341, -1.445], [3.038, 4.341, -1.445], [-3.038, 4.341, -1.445], [-1.519, 10.469, -1.445], [0.0, 9.476, -1.156], [-1.519, 3.348, -1.156], [-3.038, 9.476, -1.156], [1.519, 3.348, -1.156], [0.0, 0.476, -0.616], [-4.557, 6.604, -0.616], [1.519, 6.604, -0.616], [-1.519, 6.604, -0.616], [0.0, 9.008, 0.616], [-1.519, 2.88, 0.616], [-3.038, 9.008, 0.616], [1.519, 2.88, 0.616], [0.0, 0.008, 1.156], [-4.557, 6.136, 1.156], [1.519, 6.136, 1.156], [-1.519, 6.136, 1.156], [0.0, 5.143, 1.445], [3.038, 5.143, 1.445], [-3.038, 5.143, 1.445], [-6.076, 5.143, 1.445], [0.0, 3.233, 1.775], [-4.557, 9.361, 1.775], [-3.038, 3.233, 1.775], [-1.519, 9.361, 1.775], [0.0, 1.343, 2.462], [-4.557, 7.471, 2.462], [1.519, 7.471, 2.462], [-1.519, 7.471, 2.462], [0.0, 9.527, 3.178], [-1.519, 3.399, 3.178], [-3.038, 9.527, 3.178], [1.519, 3.399, 3.178], [0.0, 7.636, 3.866], [-1.519, 1.509, 3.866], [-3.038, 7.636, 3.866], [-6.076, 7.636, 3.866], [0.0, 5.727, 4.196], [3.038, 5.727, 4.196], [-3.038, 5.727, 4.196], [-6.076, 5.727, 4.196], [-4.557, 4.734, 4.484], [-1.519, 4.734, 4.484], [-3.038, 10.861, 4.484], [1.519, 4.734, 4.484], [0.002, 1.886, 5.043], [-4.556, 7.996, 5.058], [1.518, 8.018, 5.044], [-1.521, 8.001, 5.055], [-4.559, 4.319, 6.304], [-1.522, 4.296, 6.29], [-3.039, 10.413, 6.285], [1.524, 4.274, 6.283], [-4.558, 7.496, 6.793], [-1.511, 7.505, 6.794], [-0.001, 1.422, 6.785], [1.518, 7.563, 6.795], [0.018, 6.555, 7.165], [3.038, 6.584, 7.18], [-6.092, 6.567, 7.203], [-3.036, 6.552, 7.223], [3.037, 4.674, 7.391], [0.002, 4.65, 7.408], [-1.522, 10.777, 7.425], [-3.038, 4.627, 7.443], [-1.516, 8.851, 8.126], [-3.053, 2.747, 8.133], [0.006, 2.738, 8.132], [-4.559, 8.848, 8.14], [-3.062, 10.923, 8.834], [1.55, 4.808, 8.844], [-1.5, 4.808, 8.87], [-4.627, 4.788, 8.946], [-3.036, 8.963, 9.362], [1.544, 2.91, 9.445], [-1.51, 2.927, 9.492], [-0.05, 9.026, 9.578], [-0.056, 7.118, 9.934], [-6.058, 7.174, 9.993], [3.022, 7.172, 9.977], [-3.073, 7.131, 10.018], [-0.007, 0.056, 10.052], [1.495, 6.161, 10.113], [-1.553, 6.088, 10.226], [-4.58, 6.099, 10.271], [-3.035, 3.292, 10.635], [0.068, 3.258, 10.688], [-1.672, 9.325, 10.749], [-4.563, 9.438, 10.836], [-2.888, 11.708, 11.818], [1.462, 5.506, 11.857], [-1.827, 5.457, 11.958], [-4.547, 5.766, 12.123], [-3.054, 9.719, 12.17], [0.96, 3.572, 12.453], [0.285, 8.074, 12.544], [-2.909, 3.655, 12.611], [-6.304, 6.518, 13.286], [-2.901, 6.618, 13.353], [1.43, 6.638, 13.575], [-1.0, 2.198, 13.874], [-0.587, 8.511, 13.956], [-4.666, 8.518, 14.018], [-0.75, 4.576, 14.561], [3.216, 4.629, 14.64], [-4.815, 4.549, 14.654], [-0.65, 6.893, 15.686], [-2.259, 11.596, 15.683], [-2.734, 5.476, 15.7], [-2.565, 8.978, 15.743], [-4.712, 6.869, 15.77], [3.36, 6.851, 15.807], [0.929, 2.796, 15.816], [-2.98, 2.866, 15.851], [1.242, 5.376, 15.857], [3.261, 4.672, 17.186], [-4.834, 4.682, 17.193], [-0.841, 4.654, 17.192], [-4.565, 8.461, 17.569], [-0.532, 8.451, 17.56], [-1.044, 2.305, 17.657], [1.342, 6.637, 18.113], [-6.717, 6.635, 18.066], [-2.662, 6.644, 18.085], [1.118, 3.563, 19.01], [-2.404, 9.734, 18.98], [-2.962, 3.563, 19.06], [3.255, 5.39, 19.49], [-4.805, 5.426, 19.51], [-0.791, 5.372, 19.511], [-1.084, 1.605, 19.976], [-4.569, 7.753, 19.889], [-0.516, 7.711, 19.952]]}, "structure_relaxed_in_r2scan": {"lattice_angstrom": [[4.557, 6.128, 0.0], [-7.596, 6.128, 0.0], [0.76, 0.543, 37.402]], "species": ["Zr", "Cu", "Cu", "Cu", "Cu", "Zr", "Cu", "Cu", "Zr", "Cu", "Cu", "Cu", "Si", "Si", "Si", "Zr", "Zr", "Zr", "O", "O", "Si", "Zr", "Zr", "Zr", "O", "O", "O", "O", "O", "O", "O", "Ga", "Ga", "Ga", "Ga", "O", "O", "O", "O", "Ga", "Ga", "Ga", "Ga", "O", "O", "O", "O", "O", "O", "O", "O", "Ga", "Ga", "Ga", "Ga", "O", "O", "O", "O", "Ga", "Ga", "Ga", "Ga", "O", "O", "O", "O", "O", "O", "O", "O", "Ga", "Ga", "Ga", "Ga", "O", "O", "O", "O", "Ga", "Ga", "Ga", "Ga", "O", "O", "O", "O", "O", "O", "O", "O", "Ga", "Ga", "Ga", "Ga", "O", "O", "O", "O", "Ga", "Ga", "Ga", "Ga", "O", "O", "O", "O", "O", "O", "O", "O", "Ga", "Ga", "Ga", "Ga", "O", "O", "O", "O", "Ga", "Ga", "Ga", "Ga", "O", "O", "O", "O", "O", "O", "O", "O", "Ga", "Ga", "Ga", "Ga", "O", "O", "O", "O", "Ga", "Ga", "Ga", "Ga", "O", "O", "O", "O", "O", "O", "O", "O", "Ga", "Ga", "Ga", "Ga", "O", "O", "O", "O", "Ga", "Ga", "Ga", "Ga", "O", "O", "O", "O", "O", "O", "O", "O", "Ga", "Ga", "Ga", "Ga", "O", "O", "O", "O", "Ga", "Ga", "Ga", "Ga", "O", "O", "O", "O", "O", "O", "O", "O", "Zr", "Zr", "O", "Zr", "Zr", "Zr", "Zr", "Si", "Si", "Si", "Cu", "Cu", "Cu", "Cu", "Cu", "Cu", "Zr", "Cu", "Cu", "Zr", "Zr", "Cu", "Cu", "Cu", "Cu", "Si", "Si", "Si", "Zr", "Zr", "Zr", "Zr", "Zr", "Zr", "Si", "Si", "Si", "Cu", "Cu", "Cu"], "cartesian_positions_angstrom": [[-3.111, 11.683, -16.151], [-1.251, 9.434, -16.102], [2.44, 3.289, -16.112], [-3.245, 7.905, -16.099], [-1.767, 3.224, -16.084], [0.407, 5.281, -16.044], [0.695, 7.93, -16.004], [0.253, 2.01, -15.939], [-3.522, 5.314, -15.98], [-5.328, 7.119, -15.026], [-1.341, 6.965, -14.757], [2.606, 7.256, -14.616], [-5.82, 4.986, -14.366], [2.569, 4.944, -14.383], [-1.534, 4.584, -14.099], [-3.045, 9.013, -13.652], [0.367, 9.178, -13.58], [1.038, 2.954, -13.532], [-1.278, 8.081, -13.032], [-4.781, 8.06, -12.892], [-1.59, 2.603, -12.703], [0.575, 5.93, -12.678], [4.198, 5.914, -12.478], [-4.574, 6.078, -12.214], [-3.145, 10.103, -11.822], [1.089, 4.095, -11.765], [-4.353, 4.051, -11.715], [-6.211, 6.307, -10.989], [3.086, 6.248, -10.695], [0.022, 6.368, -10.742], [-3.202, 6.393, -10.697], [-1.563, 3.259, -10.358], [-3.071, 9.477, -10.116], [1.429, 3.388, -10.112], [0.005, 9.436, -10.062], [-4.634, 8.532, -9.863], [-1.553, 8.482, -9.869], [-0.017, 2.35, -9.721], [1.499, 8.464, -9.678], [-1.538, 6.55, -9.649], [1.528, 6.584, -9.519], [-0.021, 0.481, -9.47], [-4.516, 6.687, -9.31], [-1.563, 4.692, -8.947], [-3.01, 10.835, -8.822], [1.518, 4.724, -8.814], [-4.596, 4.724, -8.812], [-6.071, 6.774, -8.123], [-0.031, 6.731, -8.111], [3.048, 6.738, -8.069], [-3.038, 6.765, -8.068], [-0.022, 4.875, -7.456], [-3.028, 4.839, -7.445], [-1.511, 10.968, -7.409], [3.031, 4.876, -7.402], [-4.549, 9.082, -7.101], [-1.507, 9.069, -7.082], [-0.008, 2.975, -7.062], [-3.053, 2.955, -7.039], [0.002, 8.048, -6.807], [-1.525, 1.973, -6.801], [1.51, 1.993, -6.793], [-3.026, 8.099, -6.772], [-3.027, 11.336, -6.257], [-4.556, 5.223, -6.258], [1.509, 5.208, -6.255], [-1.528, 5.2, -6.273], [-0.004, 7.612, -5.019], [-1.517, 1.493, -5.022], [-3.039, 7.622, -5.011], [-6.074, 7.626, -5.028], [-3.038, 10.878, -4.484], [-4.557, 4.751, -4.484], [1.519, 4.751, -4.484], [-1.519, 4.751, -4.484], [0.0, 3.757, -4.196], [-4.557, 9.885, -4.196], [-3.038, 3.757, -4.196], [-1.519, 9.885, -4.196], [0.0, 1.848, -3.866], [-4.557, 7.976, -3.866], [1.519, 7.976, -3.866], [-1.519, 7.976, -3.866], [-3.038, 12.213, -3.178], [-4.557, 6.085, -3.178], [1.519, 6.085, -3.178], [-1.519, 6.085, -3.178], [0.0, 8.141, -2.462], [-1.519, 2.013, -2.462], [-3.038, 8.141, -2.462], [-6.076, 8.141, -2.462], [0.0, 6.251, -1.775], [3.038, 6.251, -1.775], [-3.038, 6.251, -1.775], [-6.076, 6.251, -1.775], [0.0, 4.341, -1.445], [3.038, 4.341, -1.445], [-3.038, 4.341, -1.445], [-1.519, 10.469, -1.445], [0.0, 9.476, -1.156], [-1.519, 3.348, -1.156], [-3.038, 9.476, -1.156], [1.519, 3.348, -1.156], [0.0, 0.476, -0.616], [-4.557, 6.604, -0.616], [1.519, 6.604, -0.616], [-1.519, 6.604, -0.616], [0.0, 9.008, 0.616], [-1.519, 2.88, 0.616], [-3.038, 9.008, 0.616], [1.519, 2.88, 0.616], [0.0, 0.008, 1.156], [-4.557, 6.136, 1.156], [1.519, 6.136, 1.156], [-1.519, 6.136, 1.156], [0.0, 5.143, 1.445], [3.038, 5.143, 1.445], [-3.038, 5.143, 1.445], [-6.076, 5.143, 1.445], [0.0, 3.233, 1.775], [-4.557, 9.361, 1.775], [-3.038, 3.233, 1.775], [-1.519, 9.361, 1.775], [0.0, 1.343, 2.462], [-4.557, 7.471, 2.462], [1.519, 7.471, 2.462], [-1.519, 7.471, 2.462], [0.0, 9.527, 3.178], [-1.519, 3.399, 3.178], [-3.038, 9.527, 3.178], [1.519, 3.399, 3.178], [0.0, 7.636, 3.866], [-1.519, 1.509, 3.866], [-3.038, 7.636, 3.866], [-6.076, 7.636, 3.866], [0.0, 5.727, 4.196], [3.038, 5.727, 4.196], [-3.038, 5.727, 4.196], [-6.076, 5.727, 4.196], [-4.557, 4.734, 4.484], [-1.519, 4.734, 4.484], [-3.038, 10.861, 4.484], [1.519, 4.734, 4.484], [0.004, 1.867, 5.016], [-4.554, 7.979, 5.026], [1.519, 7.998, 5.019], [-1.519, 7.981, 5.028], [-4.551, 4.301, 6.279], [-1.514, 4.284, 6.266], [-3.028, 10.4, 6.254], [1.532, 4.268, 6.256], [-4.549, 7.494, 6.79], [-1.504, 7.498, 6.797], [0.008, 1.415, 6.788], [1.525, 7.556, 6.801], [0.024, 6.533, 7.087], [3.045, 6.561, 7.09], [-6.078, 6.544, 7.114], [-3.029, 6.526, 7.141], [3.051, 4.655, 7.399], [0.013, 4.628, 7.424], [-1.509, 10.758, 7.437], [-3.03, 4.606, 7.463], [-1.516, 8.843, 8.091], [-3.03, 2.738, 8.11], [0.03, 2.731, 8.1], [-4.539, 8.846, 8.087], [-3.033, 10.945, 8.778], [1.567, 4.802, 8.809], [-1.48, 4.799, 8.836], [-4.59, 4.778, 8.908], [-3.024, 8.951, 9.374], [1.593, 2.902, 9.486], [-1.477, 2.916, 9.525], [-0.034, 9.014, 9.627], [-0.022, 7.094, 9.877], [-6.017, 7.142, 9.94], [3.046, 7.142, 9.915], [-3.04, 7.09, 9.96], [0.026, 0.042, 10.062], [1.523, 6.134, 10.126], [-1.515, 6.074, 10.225], [-4.547, 6.074, 10.287], [-3.004, 3.288, 10.621], [0.097, 3.236, 10.64], [-1.639, 9.322, 10.694], [-4.449, 9.398, 10.691], [-2.859, 11.69, 11.803], [1.461, 5.491, 11.85], [-1.774, 5.458, 11.946], [-4.502, 5.715, 12.127], [-3.04, 9.691, 12.195], [0.828, 3.57, 12.534], [0.269, 8.107, 12.509], [-2.953, 3.69, 12.635], [-6.386, 6.546, 13.331], [-2.886, 6.665, 13.31], [1.399, 6.673, 13.55], [-1.05, 2.221, 13.906], [-0.624, 8.531, 13.929], [-4.714, 8.573, 13.984], [-0.802, 4.61, 14.596], [3.209, 4.654, 14.646], [-4.893, 4.581, 14.653], [-0.673, 6.933, 15.671], [-2.293, 11.652, 15.713], [-2.78, 5.529, 15.663], [-2.579, 9.035, 15.754], [-4.732, 6.925, 15.755], [3.316, 6.88, 15.778], [0.9, 2.847, 15.834], [-3.053, 2.917, 15.836], [1.209, 5.411, 15.829], [3.225, 4.678, 17.189], [-4.883, 4.679, 17.189], [-0.882, 4.651, 17.2], [-4.582, 8.47, 17.58], [-0.582, 8.444, 17.567], [-1.09, 2.302, 17.631], [1.288, 6.613, 18.099], [-6.751, 6.636, 18.057], [-2.691, 6.634, 18.078], [1.078, 3.544, 19.033], [-2.439, 9.735, 19.014], [-3.02, 3.536, 19.059], [3.226, 5.397, 19.501], [-4.842, 5.415, 19.509], [-0.838, 5.349, 19.527], [-1.103, 1.626, 19.945], [-4.618, 7.746, 19.889], [-0.558, 7.692, 19.948]]}}], "notes_on_the_results": {"notes": ["in cells 1 and 2 one or more of the contact's atoms have at least four O neighbours, as in their oxide, which the mixed layer's thickness can miss; the barrier is that of this reacted interface", "in cells 1 and 2 the two interfaces together hold much more O than the semiconductor's formula gives, as the search could add and remove atoms; a real contact with less O to draw on could have another barrier", "at electron barriers under 0.31 eV the Fermi level is inside r²SCAN's own conduction band, whose electrons may hold the barrier up", "a negative interface energy may mean that the two crystals gain by reacting, or may come from where a free chemical potential was put in its range. The barrier is that of the arrangements found, and another search could give a different one", "the search could add or remove atoms at the chemical potentials given, as if from a reservoir, and the interface energy includes what that gained; had the two crystals been their only source, with pure elements left over, the same cells would give 0.78 J/m², or less if those elements reacted in turn", "the valence edge is the highest level on the k-mesh, without spin–orbit coupling, so the gap and the hole barrier may be a little over this method's converged values"]}, "run_times": ["structure search with the learned potential PET-MAD, 2 runs (231 to 232 atoms): 815 to 908 s each on 16 vCPUs (AMD EPYC, Intel Xeon).", "r²SCAN relaxation, 2 runs (231 to 232 atoms): 396 to 1,705 s each on 16 vCPUs (Intel Xeon).", "r²SCAN single point (232 atoms): 1,509 s on 16 vCPUs (Intel Xeon).", "r²SCAN single point (231 atoms): 232 s on 60 vCPUs (Intel Xeon)."]}